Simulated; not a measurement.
{"formula": "ZrTeS2", "space_group": "P2_1/m", "property": "phonon spectrum", "method": {"name": "harmonic phonons by finite displacements in r²SCAN+rVV10", "program": "The DFT code for the forces and phonopy 4.13 for the interpolation, with our own scripts for the force constants and sums", "known_error": "In our tests of r²SCAN on insulators without moments, the highest optical frequency at Γ, without any longitudinal shift, was typically 1.3% from the measured one (91 crystals) and the entropy at 298 K 1.2% (62), with nine in ten within about 6 and 4%, but one soft polar mode was 30% too low."}, "notes": ["The force constants are from frozen waves at 8 distinct wavevectors, on a superlattice that is at least 7 Å across. The softest waves were calculated again with more k-points.", "The band gap in r²SCAN+rVV10 is too small for Born charges, so the LO–TO splitting is left out near Γ, and the top of each band of modes may be too low. So may the highest frequency, and any gap between the bands may be too wide or not be real.", "The sums over the modes are given whether or not the crystal survives to each temperature, and leave out anharmonicity and thermal expansion.", "An instability between the calculated wavevectors could be missed, as could a weak one to a uniform strain.", "The Debye temperature is that of a Debye spectrum with the same mean frequency, and can lie far from the usual one, which rests on the sound waves.", "Wavevectors q are in the reciprocal axes of the conventional cell.", "The values leave out spin–orbit coupling."], "caution": "Some of these results are doubtful; see the notes after them.", "structure": {"cell": {"a": 5.141, "b": 3.771, "c": 9.831, "beta": 101.83}, "sites": [["Zr", "2e", 0.1925, 0.25, 0.356], ["Te", "2e", 0.6502, 0.25, 0.8487], ["S", "2e", 0.0954, 0.25, 0.7888], ["S", "2e", 0.7281, 0.25, 0.4548]], "relaxed_in": "r²SCAN+rVV10", "starting_structure": "a calculated one from the Open Quantum Materials Database"}, "values": {"has_imaginary_modes": false, "highest_frequency_cm-1": 386, "optical_frequencies_at_gamma_cm-1": [53, 59, 86, 89, 92, 109, 132, 169, 208, 211, 220, 232, 235, 239, 246, 252, 296, 304, 312, 319, 334], "frequencies_at_zone_boundary_cm-1": {"q = (0, 0, 1/2)": [16, 23, 38, 51, 56, 84, 85, 86, 110, 129, 167, 209, 212, 218, 233, 238, 240, 246, 253, 295, 304, 312, 320, 346], "q = (0, 1/2, 0)": [57, 57, 95, 95, 111, 111, 123, 123, 160, 160, 198, 198, 223, 223, 246, 246, 272, 272, 280, 280, 289, 289, 312, 312], "q = (0, 1/2, 1/2)": [57, 57, 99, 99, 107, 107, 123, 123, 158, 158, 199, 199, 224, 224, 246, 246, 271, 271, 280, 280, 289, 289, 314, 314], "q = (1/2, 0, 0)": [62, 64, 72, 88, 92, 95, 96, 100, 126, 144, 190, 197, 205, 217, 232, 238, 241, 253, 275, 275, 318, 318, 383, 384], "q = (1/2, 0, 1/2)": [63, 64, 68, 87, 88, 89, 102, 103, 126, 145, 191, 197, 204, 217, 232, 241, 241, 251, 274, 275, 317, 318, 381, 386], "q = (1/2, 1/2, 1/2)": [87, 87, 107, 107, 112, 112, 129, 129, 176, 176, 200, 200, 216, 216, 232, 232, 248, 248, 296, 296, 314, 314, 376, 376], "q = (1/2, 1/2, 0)": [87, 87, 108, 108, 111, 111, 129, 129, 176, 176, 200, 200, 216, 216, 232, 232, 249, 249, 296, 296, 314, 314, 376, 376]}, "dispersion_cm-1": {"(ζ, 0, 0)": {"ζ = 0": [0, 0, 0, 53, 59, 86, 89, 92, 109, 132, 169, 208, 211, 220, 232, 235, 239, 246, 252, 296, 304, 312, 319, 334], "ζ = 1/8*": [8, 21, 46, 61, 68, 84, 87, 99, 108, 136, 169, 207, 210, 219, 236, 238, 239, 246, 257, 297, 305, 320, 322, 334], "ζ = 1/4*": [33, 39, 64, 83, 83, 89, 91, 105, 105, 142, 173, 203, 208, 218, 235, 238, 244, 245, 265, 295, 305, 328, 346, 348], "ζ = 3/8*": [54, 58, 66, 87, 91, 93, 101, 102, 118, 144, 184, 200, 206, 217, 233, 238, 242, 250, 270, 284, 311, 324, 372, 373], "ζ = 1/2": [62, 64, 72, 88, 92, 95, 96, 100, 126, 144, 190, 197, 205, 217, 232, 238, 241, 253, 275, 275, 318, 318, 383, 384]}, "(0, ζ, 0)": {"ζ = 0": [0, 0, 0, 53, 59, 86, 89, 92, 109, 132, 169, 208, 211, 220, 232, 235, 239, 246, 252, 296, 304, 312, 319, 334], "ζ = 1/8*": [25, 26, 53, 59, 76, 85, 88, 111, 128, 130, 169, 201, 216, 221, 232, 233, 246, 252, 256, 294, 301, 309, 318, 330], "ζ = 1/4*": [47, 55, 56, 86, 93, 99, 100, 127, 147, 149, 181, 188, 222, 226, 230, 236, 258, 263, 265, 288, 297, 300, 315, 320], "ζ = 3/8*": [56, 56, 84, 90, 104, 112, 116, 126, 152, 170, 184, 199, 221, 226, 239, 243, 266, 272, 276, 283, 290, 294, 313, 314], "ζ = 1/2": [57, 57, 95, 95, 111, 111, 123, 123, 160, 160, 198, 198, 223, 223, 246, 246, 272, 272, 280, 280, 289, 289, 312, 312]}, "(0, 0, ζ)": {"ζ = 0": [0, 0, 0, 53, 59, 86, 89, 92, 109, 132, 169, 208, 211, 220, 232, 235, 239, 246, 252, 296, 304, 312, 319, 334], "ζ = 1/8*": [6, 8, 13, 53, 59, 85, 88, 92, 110, 131, 168, 208, 211, 219, 232, 236, 239, 246, 252, 295, 303, 312, 319, 336], "ζ = 1/4*": [11, 16, 25, 52, 58, 85, 87, 90, 110, 130, 168, 209, 211, 219, 232, 237, 239, 246, 253, 295, 303, 312, 319, 341], "ζ = 3/8*": [14, 21, 34, 51, 57, 84, 86, 88, 110, 130, 167, 209, 212, 219, 233, 238, 240, 246, 253, 295, 304, 312, 320, 345], "ζ = 1/2": [16, 23, 38, 51, 56, 84, 85, 86, 110, 129, 167, 209, 212, 218, 233, 238, 240, 246, 253, 295, 304, 312, 320, 346]}}, "density_of_states": {"bin_width_cm-1": 20, "percent_of_modes": [0, 1, 3, 6, 11, 9, 5, 3, 4, 6, 5, 11, 9, 4, 7, 8, 3, 2, 2, 0]}, "mean_frequency_cm-1": 195, "mean_frequency_by_element_cm-1": {"Zr": 175, "Te": 105, "S": 251}, "debye_temperature_of_the_mean_frequency_K": 375, "widest_gap_cm-1": 0, "zero_point_energy_meV_per_atom": 36.3, "vibrational_free_energy_meV_per_atom": {"50 K": 36, "100 K": 32, "200 K": 15, "298 K": -12, "600 K": -137, "1000 K": -363}, "vibrational_entropy_J_per_K_mol_atoms": {"50 K": 3.2, "100 K": 10.0, "200 K": 22.2, "298 K": 30.9, "600 K": 47.6, "1000 K": 60.1}, "isochoric_heat_capacity_J_per_K_mol_atoms": {"50 K": 6.1, "100 K": 13.8, "200 K": 20.8, "298 K": 22.9, "600 K": 24.4, "1000 K": 24.7}, "isochoric_specific_heat_at_298_K_J_per_g_K": 0.323, "mean_on_site_force_constant_N_per_m": {"Zr": 192, "Te": 102, "S": 129}, "rms_displacement_along_one_axis_at_298_K_Å": null, "rms_displacement_along_one_axis_at_0_K_Å": null, "rms_displacement_by_axis_at_298_K_Å": null}, "ground_state": {"method": "r²SCAN+rVV10", "program": "dft", "energy_above_hull_meV_per_atom": 68, "magnetic_order": "none"}, "notes_on_the_results": {"notes": ["With so small a gap the electrons are smeared by 0.15 eV, as a metal's are, which can put some of them across it.", "No mode is imaginary at the wavevectors that were calculated. Between them the interpolation dips to 4i cm⁻¹ in a few modes, which is probably its own error.", "The zone's boundary is listed only where a wave doubles the cell. The softest mode there has 45% of its kinetic energy on Te, 32% on Zr and 23% on S, and moves the atoms mostly along a.", "The spectrum has no gap wider than 6 cm⁻¹.", "The displacements are unsettled and may be far off, and the sums at 50 to 200 K are less sure than the rest, since they rest on the longest waves, which the interpolation makes too soft.", "The dispersion's lines are in the reciprocal axes of the conventional cell, and run from Γ up to the wave that doubles the primitive cell. A point with * is interpolated, which is least sure for the lowest branches, and can make a real mode imaginary. On a superlattice under 10 Å across, a low mode with * can be off by half or more, as one was in our test of HfVGe. Here the interpolation may well make the lowest modes too soft. Without the LO–TO splitting, its longitudinal modes may be too low at ζ = 0, and any interpolated point is less sure.", "The remaining notes are on the crystal's structure and ground state.", "In r²SCAN+rVV10, a gap as narrow as this crystal's is often half the real one, or less."]}, "run_times": {"this_property": ["r²SCAN+rVV10 single point, 74 runs: from 15 s (8 atoms, 512 k-points) to 2.6 min (16 atoms, 672 k-points) on 16 vCPUs, summing to 64 min.", "phonopy, phonon spectrum and thermal properties from given force constants (8 atoms): 2 s on 4 vCPUs (Intel Xeon).", "phonopy, phonon density of states from given force constants (8 atoms): 2 s on 4 vCPUs (Intel Xeon).", "phonopy, phonon dispersion from given force constants (8 atoms): 3 s on 4 vCPUs (Intel Xeon).", "Together these used 17 vCPU-hours."]}}